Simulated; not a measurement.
{"formula": "Y2CO", "space_group": "C2/c", "property": "Bader charges", "method": {"name": "r²SCAN, with Bader's analysis of the density", "program": "our DFT code", "known_error": "In our tests on over 100 crystals, our DFT code's and VASP's mean charges of an element differed by 0.01 e in the median, and by about 0.3 e at most, in perchlorates, where our DFT code's match a calculation with all the electrons."}, "notes": ["A Bader charge is not an oxidation state: in a salt it's usually smaller, and in an alloy it also counts how the atoms share the space.", "Our own script averages the atoms' charges, and gives any maximum of the density on a bond between two like atoms of a non-metal or metalloid to those atoms.", "Electrons between the atoms, as in an electride, count as an atom's unless the density has a maximum there."], "caution": "The crystal's structure or ground state is in some doubt; see the notes after the results.", "values": {"mean_charges_e": {"Y": 1.89, "C": -2.26, "O": -1.53}, "mean_basin_volumes_Å3": {"Y": 13.6, "C": 19.0, "O": 14.9}}, "structure": {"cell": {"a": 7.002, "b": 14.03, "c": 6.082, "beta": 124.99}, "sites": [["Y", "8f", 0.246, 0.0622, 0.2418], ["Y", "8f", 0.2498, 0.1873, 0.7578], ["C", "4e", 0, 0.6864, 0.25], ["C", "4e", 0, 0.9384, 0.25], ["O", "4e", 0, 0.1882, 0.25], ["O", "4e", 0, 0.437, 0.25]], "relaxed_in": "r²SCAN", "starting_structure": "a calculated one from the Alexandria database"}, "ground_state": {"method": "r²SCAN", "program": "our DFT code", "energy_above_hull_meV_per_atom": 0, "magnetic_order": "none"}, "notes_on_the_results": {"notes": ["The remaining notes are on the crystal's structure and ground state.", "The ground state's bands, in r²SCAN, touch or overlap only slightly, and that functional can close a real gap."]}, "run_times": {"this_property": ["Our DFT code, r²SCAN single point with Bader charges (16 atoms, 384 k-points): 19 s on 16 vCPUs (AMD EPYC)."]}}